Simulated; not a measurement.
{"formula": "Rb3Sb", "space_group": "P6_3/mmc", "property": "point defect", "of": {"defect": "C on Sb's site"}, "method": {"name": "r²SCAN+rVV10 supercell at one k-point, searched from several starting structures in PBEsol, corrected for its size, and set against HSE06's band edges", "program": "VASP 6.6.1, with our DFT code for the band edges and the permittivity, and pydefect 0.10.1 for the correction", "known_error": "Twenty-four acceptors' levels were 0.26 eV from measured ones on average, and mostly too deep; formation energies were 0.5 eV off for Schottky and Frenkel pairs, nearly all in halides, and a like calculation of neutral oxygen vacancies was 0.8 eV off."}, "notes": ["Charges from +3 to −1 were calculated, in a supercell of 48 atoms whose images lie 10.9 Å apart. There, at one mean-value k-point, away from Γ, VASP relaxed 21 defect structures with PBEsol, and then, with r²SCAN+rVV10, the best at each charge that the defect held. A relaxation stops, often at its first step in the second functional, once it is predicted to gain under 4 meV more in the first or 8 meV in the second, and that gain is counted. One that runs out of steps may have up to 50 meV left. The size correction (after Kumagai and Oba) uses a static permittivity of 9.8 to 15.9 by axis.", "Each charge's spin was chosen at a k-point that splits degenerate levels, and in PBEsol unless another came close there, so a higher one may be the true one. Only the nearest neighbours are listed, so longer bonds may be left out."], "caution": "Some of these results are doubtful; see the notes after them.", "structure": {"cell": {"a": 6.306, "c": 11.124}, "sites": [["Rb", "2b", 0, 0, 0.25], ["Rb", "4f", "1/3", "2/3", 0.5837], ["Sb", "2c", "1/3", "2/3", 0.25]], "relaxed_in": "r²SCAN+rVV10", "starting_structure": "a calculated one from the Materials Project"}, "values": {"stable_charges": null, "transition_levels": null, "formation_energy_with_fermi_level_at_valence_band_top_eV": null, "formation_energy_with_fermi_level_in_mid_gap_eV": null}, "ground_state": {"method": "r²SCAN+rVV10", "program": "our DFT code", "energy_above_hull_meV_per_atom": 0, "magnetic_order": "none"}, "notes_on_the_results": {"notes": ["The band edges are HSE06's, by our DFT code, 0.6 eV apart. Aligned by the mean electrostatic potential, HSE06's valence-band top lies 0.20 eV below r²SCAN+rVV10's, and its conduction-band bottom 0.05 eV above r²SCAN+rVV10's, whose gap is 0.40 eV with the supercell's settings. These values leave out spin–orbit coupling, which narrows the ground state's gap by 0.03 eV. Unless it is said below, a deep level stays put while those edges move, so its depth changes by that edge's shift.", "The defect's levels aren't settled, since at a charge of +3 the whole cell rearranged. Started from the same rearrangement, the perfect supercell gains nothing that matters in PBEsol, so the rearrangement is the defect's own, and reaches too far for this cell.", "The study goes on without counting those runs of the defect, so none of the numbers below is settled. As the Fermi level rises through the gap, the defect's charge goes from +2 to +1, then 0. (+2/+1) lies 0.16 eV above the valence-band top and 0.49 eV below the conduction-band bottom. (+1/0) isn't settled: at a charge of 0, a further electron may well be held like the one before it, but this method can't show by how much. It isn't known whether the defect can turn negative.", "At a charge of +1, with two unpaired electrons and 84% of the atoms' spin on one C, it has 5 Rb at 3.11 to 3.32 Å, where Sb had 11 Rb at 3.64 to 4.08 Å (of which 6 Rb are now 4.49 to 4.58 Å away). At a charge of +2, with three unpaired electrons and 84% of the atoms' spin on one C, it has 5 Rb at 3.17 to 3.63 Å, where Sb had 11 Rb at 3.64 to 4.08 Å (of which 6 Rb are now 4.51 to 4.64 Å away).", "Formation energy, not settled: 4.29 eV with the Fermi level in mid-gap (3.81 eV at the valence-band top and 4.60 eV or less at the conduction-band bottom), under the conditions of growth that favour the defect most, with chemical potentials, counted from the elements at 0 K, of −0.06 eV for C and −2.06 eV for Sb, in equilibrium with elemental Rb and solid RbC₈ from the Materials Project.", "At a charge of +3 and +1 at least one starting structure didn't settle, or rearranged the whole cell, and is left out. That near the valence-band top, and at so high a charge, (+2/+1) may not lie in the gap at all, given the error of the correction for the cell's size.", "These further numbers aren't settled. Another state at a charge of +3 isn't counted, since the whole cell rearranged. If it is counted, then by r²SCAN+rVV10's own states, at +3, +2, +1, 0 and −1, (+1/0) lies 0.20 eV inside the conduction band, and the uncounted state at a charge of +3 misses being stable by 0.01 eV.", "Another form of this crystal is 3 meV per atom lower, so this one may be unstable to a distortion that this supercell can't hold.", "The remaining notes are on the crystal's structure and ground state.", "In r²SCAN+rVV10, a gap as narrow as this crystal's is often half the real one, or less."]}, "run_times": {"this_property": ["Our DFT code, r²SCAN single point, 2 runs (8 atoms): 7 s (32 k-points) and 16 s (144 k-points) on 4 vCPUs (AMD EPYC).", "Our DFT code, r²SCAN single point with band energies, 2 runs (8 atoms, 75 k-points): 15 s (bands at 39 k-points) and 23 s (bands at 56 k-points) on 4 vCPUs (AMD EPYC).", "Our DFT code, HSE06 single point with band energies (8 atoms, 75 k-points, bands at 3 k-points): 1.8 min on 16 vCPUs (AMD EPYC).", "Our DFT code, r²SCAN single point with band energies (8 atoms, 75 k-points, bands at 4 k-points): 8 s on 4 vCPUs (AMD EPYC).", "Our DFT code, r²SCAN DFPT Γ-point phonons, permittivity and Born charges with their ground state (8 atoms, 144 k-points, further k-points of its own for the field's response): 70 s on 16 vCPUs (AMD EPYC).", "Our DFT code, r²SCAN DFPT Γ-point phonons with their ground state (8 atoms, 600 k-points): 84 s on 16 vCPUs (AMD EPYC).", "pydefect, finite-size charge corrections, 25 runs: 2 to 3 s each on 4 vCPUs, summing to 63 s.", "Its runs, timed or not, include those on the perfect crystal, and any on an element, but not those behind its hull of competing phases."]}}